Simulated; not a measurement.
{"material": "ZrO2 with Si on 6.25% of the cation sites and Ti on 6.25% of the cation sites, stress-free", "wanted": "its permittivity, stiffness and piezoelectric constants", "series": ["Fluorite oxides with 2 Si on cation sites and 2 Ti on cation sites, in a cell of 32 formula units, stress-free: the host changes", "ZrO2 with 2 Si on cation sites and 2 X on cation sites, in a cell of 32 formula units, stress-free: the element X changes", "ZrO2 with n Si on cation sites and n Ti on cation sites, in a cell of 32 formula units, stress-free: the number n changes"], "method": "Plane-wave PAW DFT in our DFT code, at 0 K, in a neutral periodic cell of 32 formula units, Zr28Si2Ti2O64, with a smooth cutoff centred at 570 eV (510 in HSE06). Structures were searched with the learned potential PET-MAD, and relaxed on the forces of r²SCAN+rVV10. The cations are in one fixed quasi-random arrangement. The search for the tetragonal phase leans against forms in which Hf and Zr lose their eighth bond, so such a form can lie lower. The cell's edges are relaxed and its angles held, but for the monoclinic one. Values in r²SCAN, PBEsol, LDA and HSE06 are each relaxed again in that functional, on its own lattice. Gaps are between the last filled and the first empty level on four k-points that include Γ, after a search for lower electronic states. Optical permittivities and Born charges are by perturbation theory, on k-points that our DFT code refines. The ions' harmonic response, the stiffness and the Berry phases are by finite differences on the k-point (¼, ¼, ¼), and in HSE06 on those four points.", "definitions": "Permittivities are relative and at fixed strain, stiffnesses are at fixed field, and piezoelectric constants are the proper ones. All are those of one domain, with no part from moving walls, hopping defects or a change of phase. Axes 1, 2 and 3 are x, y and z, which lie along or near each cell's a, b and c. In the polar phase a is the long axis, and c points along the polarisation as counted from the fluorite structure. The tetragonal phase has a cell like the fluorite's, and its fourfold axis is that of its largest shift, which is usually a. d33f is along c, with the plane across it clamped. A mean is a third of the trace. The effective polar frequency is that at which one vibration with all the Born charges' strength would give the ions' part of the permittivity. The shifts are means along axis 3, for a field or a strain along it, and linearity is tested only there. Coordinations are Hoppe's effective ones.", "known_errors": ["Mean errors of r²SCAN+rVV10 against measurements at room temperature, with marks that were set beforehand: monoclinic and polar fluorites' static permittivity, 17% on 4 values (mark 25%); bulk yttria-stabilised zirconia's static permittivity, 21% on 4 values (mark 20%) and 44% on 1 change with doping, which misses; doped tetragonal and cubic films' static permittivity, 41% on 6 values (mark 25%), which misses; yttria-stabilised zirconia's optical permittivity, 9% on 1 value (mark 10%).", "For HfO2 and its alloys alone, the sizes were off by these amounts: static permittivity −31 to +145% (8 values).", "For ZrO2 and its alloys alone, the sizes were off by these amounts: static permittivity −11 to +27% (6 values); optical permittivity +9% (1 value).", "Laboratories differ by up to about half on these permittivities. Stiffnesses, piezoelectric constants, strained films and uncompensated vacancies weren't checked against measurements.", "Against denser k-meshes, in one or two doped cells, the semilocal permittivities, stiffnesses and e33 moved by 0.2% at most, and the shears' e by under 2%, but the one k-point splits tetragonal HfO2's two equal principal values by up to 6%.", "In 16 polar cells VASP, along our DFT code's patterns of shifts, differed on average by 2.9% in the ions' part of ε33, 3.7% in e33 and 0.6% in C33.", "In 3 doped hafnias, the standard deviation between two or three quasi-random arrangements was 0 to 2% in the monoclinic phase's mean static permittivity, 1 to 5% in the polar one's, 18 to 39% in the tetragonal one's and 7 to 43% in e33.", "In 5 doped zirconias, the standard deviation between two or three quasi-random arrangements was 0 to 1% in the monoclinic phase's mean static permittivity, 1 to 10% in the polar one's, 2 to 7% in the tetragonal one's and 3 to 32% in e33."], "doubts": ["Some of these results are doubtful; see the notes after them."], "phases": {"polar orthorhombic (Pca2₁)": {"not_found": "It relaxed to a structure nearer to the tetragonal phase. It ended 0.26 Å rms from the pure tetragonal phase, with 0 atoms over 0.7 Å from its sites, and 12% of the way to the Pbcn phase."}, "tetragonal (P4₂/nmc)": {"mean_static_permittivity": {"r²SCAN+rVV10": 45.5, "r²SCAN": 40.0, "PBEsol": 50.5, "LDA": 37.6, "HSE06": 33.4}, "static_permittivity's_principal_values": {"r²SCAN+rVV10": [19.3, 49.7, 67.6], "r²SCAN": [19.3, 45.8, 54.9], "PBEsol": [20.8, 52.5, 78.2], "LDA": [21.8, 41.7, 49.4], "HSE06": [19.1, 37.4, 43.7]}, "mean_optical_permittivity": {"r²SCAN+rVV10": 5.07, "r²SCAN": 5.03, "PBEsol": 5.54, "LDA": 5.55, "HSE06": 4.66}, "gap_eV": {"r²SCAN+rVV10": 3.29, "r²SCAN": 3.39, "PBEsol": 2.92, "LDA": 2.87, "HSE06": 4.79}, "lattice_constants_A": {"r²SCAN+rVV10": [5.236, 5.034, 5.049], "r²SCAN": [5.266, 5.043, 5.064], "PBEsol": [5.212, 5.024, 5.04], "LDA": [5.133, 4.992, 5.008], "HSE06": [5.249, 5.026, 5.056]}, "share_of_Hf_and_Zr_with_eight_bonds_of_those_that_vacancies_allow": {"r²SCAN+rVV10": 0.71, "r²SCAN": 0.57, "PBEsol": 0.75, "LDA": 0.86, "HSE06": 0.46}, "no_value": {"r²SCAN+rVV10": "It's unstable against some strain, so nothing that rests on its stiffness is given."}, "what_explains_them_in_r²SCAN+rVV10": {"volume_per_cation_site_A3": 33.27, "density_g_per_cm3": 5.817, "by_element": {"Si": {"coordination": 4.0, "bond_A": 1.664, "bader_charge_e": 3.31, "mean_born_charge_e": 3.93, "shift_against_O_pm_per_MV_per_cm": 1.33}, "Zr": {"coordination": 6.3, "bond_A": 2.132, "bader_charge_e": 2.7, "mean_born_charge_e": 5.43, "shift_against_O_pm_per_MV_per_cm": 2.19}, "Ti": {"coordination": 5.8, "bond_A": 1.994, "bader_charge_e": 2.37, "mean_born_charge_e": 5.37, "shift_against_O_pm_per_MV_per_cm": 3.41}, "O": {"coordination": 2.9, "bond_A": 2.064, "bader_charge_e": -1.36, "mean_born_charge_e": -2.66}}, "largest_shear_stress_that_the_held_shape_leaves_GPa": 1.0, "anions'_mean_tetragonal_shift_along_a_b_c_A": [0.34, 0.04, 0.07], "effective_polar_frequency_per_cm": 220, "ions'_part_of_the_permittivity_33": {"linear": 55.2, "between fields of ±1 MV/cm": 54.3}}}, "monoclinic (P2₁/c)": {"mean_static_permittivity": {"r²SCAN+rVV10": 20.7, "r²SCAN": 21.1, "PBEsol": 21.4, "LDA": 20.3, "HSE06": 20.3}, "static_permittivity's_principal_values": {"r²SCAN+rVV10": [17.2, 21.5, 23.5], "r²SCAN": [17.5, 21.8, 23.9], "PBEsol": [18.0, 21.9, 24.1], "LDA": [17.3, 20.8, 22.9], "HSE06": [17.1, 21.0, 22.9]}, "mean_optical_permittivity": {"r²SCAN+rVV10": 4.86, "r²SCAN": 4.84, "PBEsol": 5.29, "LDA": 5.28, "HSE06": 4.5}, "Hill_bulk_and_shear_moduli_GPa": {"r²SCAN+rVV10": [181, 81]}, "gap_eV": {"r²SCAN+rVV10": 3.44, "r²SCAN": 3.42, "PBEsol": 3.05, "LDA": 3.09, "HSE06": 4.8}, "lattice_constants_A": {"r²SCAN+rVV10": [5.338, 5.099, 5.108], "r²SCAN": [5.355, 5.114, 5.123], "PBEsol": [5.323, 5.093, 5.112], "LDA": [5.274, 5.054, 5.071], "HSE06": [5.337, 5.105, 5.111]}, "what_explains_them_in_r²SCAN+rVV10": {"angles_deg": [90.0, 90.0, 97.7], "volume_per_cation_site_A3": 34.45, "density_g_per_cm3": 5.619, "by_element": {"Si": {"coordination": 4.4, "bond_A": 1.718, "bader_charge_e": 3.3, "mean_born_charge_e": 4.07, "shift_against_O_pm_per_MV_per_cm": 0.35}, "Zr": {"coordination": 6.4, "bond_A": 2.127, "bader_charge_e": 2.68, "mean_born_charge_e": 5.29, "shift_against_O_pm_per_MV_per_cm": 0.65}, "Ti": {"coordination": 5.3, "bond_A": 1.95, "bader_charge_e": 2.35, "mean_born_charge_e": 5.23, "shift_against_O_pm_per_MV_per_cm": 0.7}, "O": {"coordination": 3.0, "bond_A": 2.063, "bader_charge_e": -1.35, "mean_born_charge_e": -2.61}}, "largest_shear_stress_that_the_held_shape_leaves_GPa": 1.1, "effective_polar_frequency_per_cm": 342, "ions'_part_of_the_permittivity_33": {"linear": 16.4, "between fields of ±1 MV/cm": 16.5}}}}, "changes": {"from": "ZrO2, stress-free", "the tetragonal phase's mean static permittivity": {"r²SCAN+rVV10": -3.2, "r²SCAN": -16.8, "PBEsol": -1.0, "LDA": -2.6, "HSE06": -18.9, "methods_agree_on_the_sign": "yes"}, "the monoclinic phase's mean static permittivity": {"r²SCAN+rVV10": 0.9, "r²SCAN": 1.0, "PBEsol": 0.8, "LDA": 0.8, "HSE06": 1.1, "methods_agree_on_the_sign": "yes"}}, "r²SCAN+rVV10_structure_of_the_tetragonal_phase": {"cell_A": [[10.473, 0.0, 0.0], [0.0, 10.068, 0.0], [0.0, 0.0, 10.099]], "fractional_positions": {"Si": "0.9976 0.9936 0.9915; 0.5031 0.4997 0.5062", "Zr": "0.0055 0.0004 0.4920; 0.9968 0.2300 0.2288; 0.9998 0.2356 0.7588; 0.9996 0.4935 0.9977; 0.0017 0.4945 0.4956; 0.9979 0.7590 0.2359; 0.0002 0.7578 0.7541; 0.2587 0.0133 0.2502; 0.2605 0.9968 0.7528; 0.2667 0.2648 0.0219; 0.2500 0.2532 0.5091; 0.2350 0.4920 0.7543; 0.2578 0.7512 0.9883; 0.2414 0.7456 0.4849; 0.4956 0.0007 0.0020; 0.4941 0.9903 0.5064; 0.5066 0.2611 0.2684; 0.4991 0.2642 0.7447; 0.5050 0.5135 0.9984; 0.5001 0.7307 0.2633; 0.7317 0.9843 0.2553; 0.7391 0.0060 0.7524; 0.7349 0.2487 0.9916; 0.7635 0.2381 0.4898; 0.7599 0.4876 0.2443; 0.7556 0.5065 0.7409; 0.7443 0.7522 0.0013; 0.7639 0.7442 0.5082", "Ti": "0.2257 0.5093 0.2505; 0.4928 0.7368 0.7347", "O": "0.1585 0.1422 0.1368; 0.1059 0.1357 0.3807; 0.1510 0.1190 0.6346; 0.0778 0.0866 0.8843; 0.1032 0.3857 0.1345; 0.1733 0.3978 0.3880; 0.0909 0.3659 0.6271; 0.1452 0.3525 0.8808; 0.1539 0.6373 0.1256; 0.0877 0.6303 0.3685; 0.1586 0.6126 0.6143; 0.0988 0.6118 0.8715; 0.0770 0.8888 0.0883; 0.1462 0.8774 0.3485; 0.0941 0.8591 0.5992; 0.1645 0.8467 0.8397; 0.4091 0.1442 0.1316; 0.3562 0.1353 0.3802; 0.4018 0.1164 0.6333; 0.3369 0.1202 0.8895; 0.3489 0.3993 0.1613; 0.4285 0.3808 0.4231; 0.3370 0.3538 0.6588; 0.3998 0.3750 0.8994; 0.4098 0.6565 0.0965; 0.3323 0.6295 0.3384; 0.4176 0.6109 0.5918; 0.3525 0.6276 0.8453; 0.3295 0.9040 0.0992; 0.3949 0.8757 0.3678; 0.3473 0.8591 0.6182; 0.4177 0.8690 0.8618; 0.6572 0.1232 0.1280; 0.6021 0.1088 0.3802; 0.6488 0.1464 0.6302; 0.5849 0.1416 0.8801; 0.5988 0.3767 0.1183; 0.6712 0.3473 0.3538; 0.5863 0.4119 0.6163; 0.6468 0.3901 0.8660; 0.6507 0.6251 0.1376; 0.5838 0.5893 0.3955; 0.6550 0.6562 0.6481; 0.5914 0.6547 0.8803; 0.5796 0.8785 0.1460; 0.6414 0.8538 0.3920; 0.5851 0.8901 0.6564; 0.6665 0.9105 0.9115; 0.9152 0.0955 0.0889; 0.8567 0.1168 0.3511; 0.9026 0.1260 0.6085; 0.8331 0.1528 0.8477; 0.8548 0.3543 0.1167; 0.9188 0.3654 0.3632; 0.8396 0.3823 0.6075; 0.9012 0.3899 0.8594; 0.9020 0.6094 0.1271; 0.8402 0.6106 0.3808; 0.9075 0.6248 0.6253; 0.8480 0.6416 0.8712; 0.8318 0.8485 0.1516; 0.8982 0.8657 0.3877; 0.8471 0.8731 0.6451; 0.9120 0.8929 0.8957"}}, "notes_on_the_results": {"doubts": ["In r²SCAN+rVV10, r²SCAN, PBEsol and HSE06 the tetragonal cell has distorted with the cell's own period, and only 46 to 75% of the Hf and Zr that could have eight bonds keep them. That can halve its permittivity.", "In r²SCAN+rVV10 the tetragonal cell would deform if it were wholly free, so its permittivity is only that of a held cell. The other methods weren't tested for that.", "In every method the monoclinic cell lies 32 to 38% of the way from the pure phase to the tetragonal phase, so its permittivity can be far from an undistorted one's."]}, "run_times": ["one phase's search with PET-MAD, and its r²SCAN+rVV10 relaxations in our DFT code, 6 runs (96 atoms): 421 to 756 s each on 8 vCPUs (AMD EPYC, Intel Xeon).", "r²SCAN+rVV10 relaxations and responses to fields and strains, for 2 phases, in our DFT code (96 atoms): 2,558 s on 16 vCPUs (Intel Xeon).", "the phases relaxed again in r²SCAN, in our DFT code, with steps from PET-MAD (96 atoms): 271 s on 8 vCPUs (Intel Xeon).", "r²SCAN relaxations and responses to fields and strains, for 2 phases, in our DFT code (96 atoms): 909 s on 16 vCPUs (AMD EPYC).", "the phases relaxed again in PBEsol, in our DFT code, with steps from PET-MAD (96 atoms): 157 s on 8 vCPUs (Intel Xeon).", "PBEsol relaxations and responses to fields and strains, for 2 phases, in our DFT code (96 atoms): 568 s on 16 vCPUs (Intel Xeon).", "the phases relaxed again in LDA, in our DFT code, with steps from PET-MAD (96 atoms): 90 s on 8 vCPUs (AMD EPYC).", "LDA relaxations and responses to fields and strains, for 2 phases, in our DFT code (96 atoms): 636 s on 16 vCPUs (Intel Xeon).", "HSE06 relaxations and responses to fields and strains, for 2 phases, in our DFT code (96 atoms): 14,795 s on 16 vCPUs (Intel Xeon)."]}